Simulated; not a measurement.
{"material": "amorphous La₀.₇Ga₀.₃O₁.₅ on GaAs", "family": "amorphous insulators on silicon, germanium and other cubic channels", "design": {"channel": "GaAs", "host": "La", "guest": "Ga", "share": 0.3, "nitrogen": 0}, "what": "one periodic stack of amorphous La₀.₇Ga₀.₃O₁.₅ and GaAs(001), with two interfaces", "formula": "Ga63La35As40O87", "method": "A stack is periodic, with two abrupt interfaces on GaAs(001), and has no native oxide, interlayer, hydrogen or fixed charge. Both of the channel's faces end in Ga. The insulator has just enough extra anions to take the electrons of the faces' cut bonds. The insulator was melted and quenched between the faces by the learned potential PET-MAD, with every mass set to 25 u, under restraints that keep the channel whole, its back bonds free of anions, the anions apart and the film unpolarised. Then r²SCAN relaxed it for up to about eight steps at one k-point, with the channel's inner planes held, and lined up the two sides by the potentials at their atoms. The insulator's edges are medians over 6 cells of the glass alone, which PET-MAD quenched and r²SCAN relaxed. They are from PBE0 with 1/ε∞ of exact exchange, in one snapshot of PET-MAD's zero-point and 300 K vibrations. The channel's edges are HSE06's at r²SCAN's lattice, with the valence edge raised as spin–orbit coupling raises r²SCAN's. The code is our DFT code, but for the channel's lattice and spin–orbit shift and the glass's ε∞, which are VASP's.", "check_against_measurements": {"summary": "This method failed its check, against internal photoemission from one group on 12 channels and photoemission from seven groups on silicon. Between channels, a change in the insulator's conduction edge over the channel's valence edge was 0.68 eV off (root mean square), where 0.5 was allowed and predicting no change gives 0.70. A change of insulator was 0.69 eV off for electrons, against 0.64, and 0.87 for holes, against 0.92. Without silica, both were about twice as far off as predicting no change. Against internal photoemission, the conduction edges of insulators other than silica lay 0.5 eV too low on silicon, on average, and 0.5 eV too high on germanium. Barriers for holes were 0.7 eV too high on average, and Al₂O₃'s and HfO₂'s on silicon 0.9 to 2.3 eV too high. Nine of the alloy channels weren't compared, SiGe among them. The channel's gap, which the barrier for electrons subtracts, is unchecked, as are the density, the permittivity and the bonds.", "properties": {}}, "caveats": ["The potential feels no long-range field, and it sets where the ions near the interface end up, and so the interface's dipole. Melting eight pairs again in r²SCAN moved their mean barriers by up to 0.7 eV, and the standard errors leave that out.", "A stack has a gap if r²SCAN gives it over 0.3 eV at its one k-point. The others are averaged in, and the mean is unsound if they are the majority.", "By our own rule, a cell is partly crystallised if its cations' strongest Bragg peak is over half a perfect crystal's. Glassy ones have 0.15 to 0.4 of it, and some lie between.", "The hybrid's gaps of these glasses can miss those of real films by about 2 eV either way. Silica's is 9.9 eV against a measured 8.9 (Afanas'ev and Stesmans, 2000)."], "against_photoemission": "This very pair wasn't compared. In the check's AlLaO₃ on GaAs, the insulator's conduction edge over the channel's valence edge is 0.48 eV above one group's measured value, and the barrier for holes is 0.13 eV below what follows from that group's gap of the insulator. This design may miss by another amount.", "this_stack": {"electron_barrier_ev": 1.482, "hole_barrier_ev": 2.592, "r2scan_gap_at_one_k_point_ev": 1.84}, "mean_of_all_stacks": {"electron_barrier_ev": 1.787, "hole_barrier_ev": 2.287, "percent_with_a_gap": 100.0}, "partly_crystallised": false, "strongest_bragg_peak_of_the_cations": 0.168, "mean_atom_of_the_channel_faces": {"bonds_to_insulator_anions": 2.062, "bonds_to_insulator_cations": 0.0, "bonds_along_the_face": 0.0, "share_with_under_four_bonds": 0.0}, "largest_force_left_ev_angstrom": 0.092, "quench_ps": 13.8, "structure_from_learned_potential": {"lattice_angstrom": [[11.336, 0.0, 0.0], [0.0, 11.336, 0.0], [0.0, 0.0, 33.243]], "sites_fractional": [["Ga", 0.0283, 0.9972, 0.4264], ["Ga", 0.2359, 0.2204, 0.4351], ["Ga", 0.9875, 0.4775, 0.4242], ["Ga", 0.2721, 0.7614, 0.4254], ["Ga", 0.4817, 0.9801, 0.4277], ["Ga", 0.7741, 0.2613, 0.421], ["Ga", 0.4835, 0.5146, 0.4218], ["Ga", 0.6918, 0.7155, 0.432], ["As", 0.1305, 0.3645, 0.3855], ["As", 0.3752, 0.1261, 0.3882], ["As", 0.1337, 0.8694, 0.3825], ["As", 0.3695, 0.6311, 0.3778], ["As", 0.6209, 0.3757, 0.3846], ["As", 0.8809, 0.113, 0.3838], ["As", 0.6209, 0.87, 0.3848], ["As", 0.8682, 0.6306, 0.3906], ["Ga", 0.0011, 0.2475, 0.3414], ["Ga", 0.2528, 0.0024, 0.3414], ["Ga", 0.9964, 0.7481, 0.3426], ["Ga", 0.2447, 0.495, 0.3406], ["Ga", 0.4998, 0.2499, 0.342], ["Ga", 0.7484, 0.9967, 0.3414], ["Ga", 0.5013, 0.7531, 0.3388], ["Ga", 0.7499, 0.5019, 0.3428], ["As", 0.125, 0.125, 0.2984], ["As", 0.375, 0.375, 0.2984], ["As", 0.125, 0.625, 0.2984], ["As", 0.375, 0.875, 0.2984], ["As", 0.625, 0.125, 0.2984], ["As", 0.875, 0.375, 0.2984], ["As", 0.625, 0.625, 0.2984], ["As", 0.875, 0.875, 0.2984], ["Ga", 0.0, 0.0, 0.2558], ["Ga", 0.25, 0.25, 0.2558], ["Ga", 0.0, 0.5, 0.2558], ["Ga", 0.25, 0.75, 0.2558], ["Ga", 0.5, 0.0, 0.2558], ["Ga", 0.75, 0.25, 0.2558], ["Ga", 0.5, 0.5, 0.2558], ["Ga", 0.75, 0.75, 0.2558], ["As", 0.125, 0.375, 0.2131], ["As", 0.375, 0.125, 0.2131], ["As", 0.125, 0.875, 0.2131], ["As", 0.375, 0.625, 0.2131], ["As", 0.625, 0.375, 0.2131], ["As", 0.875, 0.125, 0.2131], ["As", 0.625, 0.875, 0.2131], ["As", 0.875, 0.625, 0.2131], ["Ga", 0.0, 0.25, 0.1705], ["Ga", 0.25, 0.0, 0.1705], ["Ga", 0.0, 0.75, 0.1705], ["Ga", 0.25, 0.5, 0.1705], ["Ga", 0.5, 0.25, 0.1705], ["Ga", 0.75, 0.0, 0.1705], ["Ga", 0.5, 0.75, 0.1705], ["Ga", 0.75, 0.5, 0.1705], ["As", 0.125, 0.125, 0.1279], ["As", 0.375, 0.375, 0.1279], ["As", 0.125, 0.625, 0.1279], ["As", 0.375, 0.875, 0.1279], ["As", 0.625, 0.125, 0.1279], ["As", 0.875, 0.375, 0.1279], ["As", 0.625, 0.625, 0.1279], ["As", 0.875, 0.875, 0.1279], ["Ga", 0.9941, 0.0046, 0.0851], ["Ga", 0.2526, 0.2504, 0.0841], ["Ga", 0.9978, 0.5004, 0.0848], ["Ga", 0.2468, 0.7533, 0.0861], ["Ga", 0.4978, 0.0027, 0.0838], ["Ga", 0.756, 0.2453, 0.0849], ["Ga", 0.502, 0.4945, 0.0864], ["Ga", 0.7472, 0.7556, 0.0849], ["As", 0.1233, 0.3731, 0.0421], ["As", 0.3722, 0.1258, 0.0371], ["As", 0.1223, 0.8818, 0.0437], ["As", 0.3656, 0.613, 0.047], ["As", 0.6267, 0.3683, 0.0422], ["As", 0.8647, 0.1152, 0.0389], ["As", 0.6247, 0.8819, 0.0409], ["As", 0.871, 0.6291, 0.0419], ["Ga", 0.0161, 0.2272, 0.0026], ["Ga", 0.2248, 0.0151, 0.9969], ["Ga", 0.0122, 0.7437, 0.0023], ["Ga", 0.2256, 0.5172, 0.0004], ["Ga", 0.5189, 0.2308, 0.9958], ["Ga", 0.72, 0.9982, 0.9836], ["Ga", 0.5024, 0.7294, 0.0105], ["Ga", 0.7242, 0.5223, 0.0024], ["O", 0.1905, 0.5663, 0.7943], ["O", 0.3106, 0.789, 0.5591], ["O", 0.1511, 0.0879, 0.6321], ["O", 0.3915, 0.0784, 0.667], ["La", 0.1186, 0.8502, 0.7184], ["O", 0.2486, 0.2893, 0.6749], ["La", 0.0192, 0.2754, 0.4935], ["O", 0.9738, 0.3021, 0.9546], ["O", 0.1982, 0.3822, 0.8461], ["O", 0.1264, 0.6384, 0.9851], ["Ga", 0.4742, 0.2696, 0.8996], ["O", 0.6056, 0.2352, 0.7825], ["O", 0.6423, 0.971, 0.8167], ["O", 0.496, 0.2708, 0.5178], ["La", 0.5674, 0.7804, 0.838], ["La", 0.6618, 0.3996, 0.4925], ["La", 0.2055, 0.7614, 0.8239], ["O", 0.2032, 0.7918, 0.6385], ["La", 0.3088, 0.0272, 0.8901], ["O", 0.693, 0.803, 0.4789], ["O", 0.8282, 0.0556, 0.9435], ["O", 0.6763, 0.8741, 0.9463], ["Ga", 0.4204, 0.8389, 0.758], ["O", 0.7624, 0.7951, 0.8677], ["O", 0.1035, 0.1357, 0.8823], ["Ga", 0.5313, 0.112, 0.5235], ["O", 0.8556, 0.9338, 0.7507], ["La", 0.4784, 0.5331, 0.9321], ["O", 0.0792, 0.6269, 0.8702], ["O", 0.0746, 0.5042, 0.4725], ["O", 0.7667, 0.4899, 0.9491], ["O", 0.2806, 0.4834, 0.5326], ["Ga", 0.2314, 0.2851, 0.8013], ["O", 0.6013, 0.7358, 0.5588], ["O", 0.753, 0.3794, 0.5481], ["O", 0.5891, 0.6786, 0.9013], ["O", 0.3812, 0.8629, 0.4472], ["La", 0.8176, 0.2052, 0.5781], ["O", 0.4928, 0.9125, 0.8887], ["O", 0.3721, 0.8894, 0.8079], ["O", 0.105, 0.1262, 0.4469], ["La", 0.0137, 0.9915, 0.9222], ["La", 0.7284, 0.3464, 0.8282], ["O", 0.5406, 0.0135, 0.4783], ["O", 0.8501, 0.8469, 0.5421], ["La", 0.4561, 0.0941, 0.8025], ["O", 0.7647, 0.7783, 0.6296], ["O", 0.5584, 0.3399, 0.6989], ["O", 0.0039, 0.3507, 0.5578], ["O", 0.6789, 0.0728, 0.5447], ["Ga", 0.524, 0.3457, 0.7515], ["La", 0.5934, 0.6484, 0.6276], ["Ga", 0.6077, 0.6223, 0.753], ["O", 0.3745, 0.3297, 0.7768], ["O", 0.9053, 0.9941, 0.8535], ["O", 0.3561, 0.8354, 0.7068], ["O", 0.9634, 0.901, 0.4646], ["La", 0.7878, 0.0085, 0.4887], ["La", 0.2001, 0.7146, 0.9244], ["O", 0.6357, 0.6387, 0.6995], ["O", 0.9195, 0.1284, 0.5229], ["O", 0.0715, 0.8749, 0.7885], ["O", 0.3749, 0.4571, 0.4574], ["La", 0.1329, 0.296, 0.6087], ["La", 0.7729, 0.2782, 0.9489], ["Ga", 0.4876, 0.9502, 0.6857], ["Ga", 0.2358, 0.1276, 0.6801], ["Ga", 0.9561, 0.3499, 0.7724], ["O", 0.5862, 0.478, 0.7787], ["O", 0.6575, 0.9589, 0.6852], ["O", 0.1189, 0.1263, 0.9754], ["Ga", 0.3437, 0.3272, 0.5282], ["O", 0.9268, 0.2747, 0.638], ["O", 0.6296, 0.1784, 0.6212], ["O", 0.8113, 0.1905, 0.7071], ["O", 0.9378, 0.432, 0.7248], ["O", 0.7435, 0.2412, 0.8824], ["Ga", 0.7359, 0.7366, 0.5283], ["O", 0.8593, 0.0221, 0.6155], ["O", 0.6105, 0.6284, 0.9849], ["O", 0.511, 0.1441, 0.8674], ["O", 0.4987, 0.4088, 0.8706], ["O", 0.8674, 0.2251, 0.7933], ["O", 0.418, 0.7476, 0.9609], ["Ga", 0.0869, 0.5075, 0.8328], ["La", 0.8892, 0.5084, 0.5779], ["La", 0.7143, 0.075, 0.7503], ["O", 0.1994, 0.6495, 0.7097], ["O", 0.964, 0.8649, 0.6763], ["O", 0.5008, 0.9758, 0.7426], ["La", 0.2272, 0.6177, 0.588], ["O", 0.4487, 0.0043, 0.556], ["La", 0.8702, 0.8253, 0.8113], ["O", 0.2238, 0.69, 0.4731], ["O", 0.2387, 0.2698, 0.4891], ["O", 0.328, 0.2176, 0.9167], ["O", 0.467, 0.6898, 0.7744], ["La", 0.7797, 0.3736, 0.6806], ["O", 0.7147, 0.2123, 0.4692], ["O", 0.9719, 0.7924, 0.9503], ["O", 0.8742, 0.3749, 0.4466], ["O", 0.8255, 0.6049, 0.5172], ["O", 0.5316, 0.3267, 0.9492], ["O", 0.3531, 0.6529, 0.8688], ["O", 0.7364, 0.4985, 0.6266], ["La", 0.4551, 0.8254, 0.5139], ["La", 0.385, 0.5109, 0.8209], ["La", 0.152, 0.3096, 0.9169], ["O", 0.3289, 0.2849, 0.5825], ["La", 0.1419, 0.4574, 0.7047], ["O", 0.2752, 0.4895, 0.9478], ["Ga", 0.3064, 0.7077, 0.6727], ["O", 0.2383, 0.9367, 0.9487], ["O", 0.4831, 0.8657, 0.6365], ["O", 0.256, 0.1318, 0.8168], ["La", 0.7892, 0.6967, 0.9269], ["La", 0.6527, 0.9675, 0.6076], ["O", 0.1611, 0.8769, 0.8774], ["O", 0.1422, 0.0521, 0.7163], ["La", 0.9495, 0.8404, 0.605], ["O", 0.109, 0.2948, 0.766], ["Ga", 0.5317, 0.8146, 0.9296], ["La", 0.4667, 0.2664, 0.6389], ["La", 0.3077, 0.9447, 0.6045], ["La", 0.6985, 0.0279, 0.8827], ["La", 0.0403, 0.0856, 0.8147], ["Ga", 0.2417, 0.526, 0.4796], ["O", 0.7163, 0.7176, 0.7784], ["O", 0.1136, 0.4871, 0.6346], ["O", 0.6005, 0.5913, 0.4516], ["O", 0.3868, 0.6055, 0.6406], ["O", 0.6206, 0.1241, 0.9719], ["La", 0.0008, 0.7197, 0.4969], ["O", 0.0361, 0.6768, 0.5643], ["La", 0.7789, 0.7991, 0.7015], ["La", 0.9522, 0.0928, 0.6734], ["O", 0.9411, 0.4476, 0.8178]]}, "structure_after_r2scan": {"lattice_angstrom": [[11.336, 0.0, 0.0], [0.0, 11.336, 0.0], [0.0, 0.0, 33.243]], "sites_fractional": [["Ga", 0.0307, 0.0011, 0.4261], ["Ga", 0.2375, 0.2243, 0.4351], ["Ga", 0.9904, 0.4803, 0.423], ["Ga", 0.2754, 0.7643, 0.4245], ["Ga", 0.4849, 0.9825, 0.427], ["Ga", 0.7782, 0.2625, 0.4192], ["Ga", 0.4871, 0.5154, 0.4204], ["Ga", 0.6953, 0.7162, 0.4316], ["As", 0.1331, 0.3657, 0.3849], ["As", 0.3761, 0.1279, 0.388], ["As", 0.135, 0.8716, 0.3823], ["As", 0.3716, 0.6328, 0.3772], ["As", 0.6227, 0.376, 0.3837], ["As", 0.8834, 0.1132, 0.3828], ["As", 0.623, 0.8707, 0.3844], ["As", 0.8699, 0.6323, 0.3899], ["Ga", 0.0029, 0.2488, 0.3412], ["Ga", 0.2545, 0.0039, 0.3415], ["Ga", 0.9978, 0.7496, 0.3427], ["Ga", 0.2463, 0.4962, 0.3405], ["Ga", 0.5001, 0.25, 0.3419], ["Ga", 0.7491, 0.9969, 0.3413], ["Ga", 0.503, 0.7548, 0.3387], ["Ga", 0.7511, 0.5031, 0.3426], ["As", 0.125, 0.125, 0.2984], ["As", 0.375, 0.375, 0.2984], ["As", 0.125, 0.625, 0.2984], ["As", 0.375, 0.875, 0.2984], ["As", 0.625, 0.125, 0.2984], ["As", 0.875, 0.375, 0.2984], ["As", 0.625, 0.625, 0.2984], ["As", 0.875, 0.875, 0.2984], ["Ga", 0.0, 0.0, 0.2558], ["Ga", 0.25, 0.25, 0.2558], ["Ga", 0.0, 0.5, 0.2558], ["Ga", 0.25, 0.75, 0.2558], ["Ga", 0.5, 0.0, 0.2558], ["Ga", 0.75, 0.25, 0.2558], ["Ga", 0.5, 0.5, 0.2558], ["Ga", 0.75, 0.75, 0.2558], ["As", 0.125, 0.375, 0.2131], ["As", 0.375, 0.125, 0.2131], ["As", 0.125, 0.875, 0.2131], ["As", 0.375, 0.625, 0.2131], ["As", 0.625, 0.375, 0.2131], ["As", 0.875, 0.125, 0.2131], ["As", 0.625, 0.875, 0.2131], ["As", 0.875, 0.625, 0.2131], ["Ga", 0.0, 0.25, 0.1705], ["Ga", 0.25, 0.0, 0.1705], ["Ga", 0.0, 0.75, 0.1705], ["Ga", 0.25, 0.5, 0.1705], ["Ga", 0.5, 0.25, 0.1705], ["Ga", 0.75, 0.0, 0.1705], ["Ga", 0.5, 0.75, 0.1705], ["Ga", 0.75, 0.5, 0.1705], ["As", 0.125, 0.125, 0.1279], ["As", 0.375, 0.375, 0.1279], ["As", 0.125, 0.625, 0.1279], ["As", 0.375, 0.875, 0.1279], ["As", 0.625, 0.125, 0.1279], ["As", 0.875, 0.375, 0.1279], ["As", 0.625, 0.625, 0.1279], ["As", 0.875, 0.875, 0.1279], ["Ga", 0.9954, 0.0036, 0.0851], ["Ga", 0.2533, 0.25, 0.0841], ["Ga", 0.9989, 0.4998, 0.0848], ["Ga", 0.2476, 0.7524, 0.0863], ["Ga", 0.4983, 0.0029, 0.0838], ["Ga", 0.7559, 0.2447, 0.0847], ["Ga", 0.5021, 0.4948, 0.0864], ["Ga", 0.7474, 0.7553, 0.0849], ["As", 0.1251, 0.3736, 0.0423], ["As", 0.3741, 0.1265, 0.0373], ["As", 0.125, 0.881, 0.0443], ["As", 0.3662, 0.6139, 0.0471], ["As", 0.6277, 0.3697, 0.0426], ["As", 0.8662, 0.1146, 0.0391], ["As", 0.6254, 0.882, 0.041], ["As", 0.8733, 0.6297, 0.0424], ["Ga", 0.0182, 0.2272, 0.0028], ["Ga", 0.2267, 0.0145, 0.9975], ["Ga", 0.0153, 0.7436, 0.0026], ["Ga", 0.2278, 0.518, 0.0004], ["Ga", 0.5224, 0.232, 0.9962], ["Ga", 0.7249, 0.0004, 0.9843], ["Ga", 0.5032, 0.7303, 0.0105], ["Ga", 0.7262, 0.5237, 0.003], ["O", 0.1978, 0.5677, 0.7944], ["O", 0.3119, 0.7956, 0.5573], ["O", 0.1583, 0.0931, 0.6309], ["O", 0.3979, 0.082, 0.6663], ["La", 0.1229, 0.8539, 0.718], ["O", 0.2539, 0.2926, 0.6751], ["La", 0.0189, 0.2806, 0.4932], ["O", 0.9782, 0.3034, 0.9552], ["O", 0.2069, 0.3823, 0.8463], ["O", 0.1284, 0.6385, 0.985], ["Ga", 0.4782, 0.2707, 0.9], ["O", 0.6115, 0.2367, 0.783], ["O", 0.653, 0.9699, 0.8164], ["O", 0.4986, 0.2749, 0.5163], ["La", 0.5728, 0.7804, 0.8376], ["La", 0.6638, 0.3996, 0.4905], ["La", 0.2105, 0.7636, 0.8236], ["O", 0.2115, 0.7958, 0.6374], ["La", 0.3139, 0.0284, 0.891], ["O", 0.6938, 0.8062, 0.4778], ["O", 0.8316, 0.0569, 0.9437], ["O", 0.679, 0.8767, 0.9469], ["Ga", 0.4298, 0.8409, 0.757], ["O", 0.7699, 0.7933, 0.8675], ["O", 0.1113, 0.1376, 0.8828], ["Ga", 0.5342, 0.1164, 0.5225], ["O", 0.8633, 0.9424, 0.7479], ["La", 0.4835, 0.5332, 0.9324], ["O", 0.0907, 0.6253, 0.871], ["O", 0.078, 0.5079, 0.4708], ["O", 0.7684, 0.4925, 0.9497], ["O", 0.2872, 0.4899, 0.5312], ["Ga", 0.2418, 0.286, 0.8015], ["O", 0.604, 0.7369, 0.5578], ["O", 0.7667, 0.3831, 0.5436], ["O", 0.5942, 0.6792, 0.9012], ["O", 0.3844, 0.8654, 0.446], ["La", 0.8206, 0.2112, 0.578], ["O", 0.4984, 0.9122, 0.888], ["O", 0.3792, 0.8883, 0.807], ["O", 0.1075, 0.1295, 0.4467], ["La", 0.0173, 0.9928, 0.9221], ["La", 0.7411, 0.3474, 0.8271], ["O", 0.5433, 0.0178, 0.4773], ["O", 0.8433, 0.8581, 0.5433], ["La", 0.4647, 0.093, 0.8037], ["O", 0.7711, 0.7782, 0.6284], ["O", 0.5672, 0.3428, 0.6995], ["O", 0.0138, 0.3583, 0.5572], ["O", 0.6817, 0.0804, 0.5438], ["Ga", 0.532, 0.3486, 0.7521], ["La", 0.6002, 0.6495, 0.6266], ["Ga", 0.6175, 0.6234, 0.7521], ["O", 0.382, 0.3336, 0.7766], ["O", 0.9101, 0.0004, 0.854], ["O", 0.3656, 0.8376, 0.7059], ["O", 0.9659, 0.9039, 0.4641], ["La", 0.7903, 0.0114, 0.4886], ["La", 0.208, 0.7157, 0.9247], ["O", 0.6482, 0.6361, 0.6986], ["O", 0.9221, 0.1338, 0.5224], ["O", 0.075, 0.8778, 0.7883], ["O", 0.3766, 0.4586, 0.4553], ["La", 0.14, 0.3016, 0.6084], ["La", 0.7765, 0.2809, 0.9486], ["Ga", 0.4932, 0.9537, 0.6849], ["Ga", 0.2426, 0.1308, 0.679], ["Ga", 0.9664, 0.3505, 0.772], ["O", 0.5967, 0.4805, 0.779], ["O", 0.663, 0.9618, 0.6843], ["O", 0.119, 0.1235, 0.9768], ["Ga", 0.347, 0.3326, 0.5276], ["O", 0.9338, 0.279, 0.6378], ["O", 0.6341, 0.1816, 0.6204], ["O", 0.8161, 0.1961, 0.7064], ["O", 0.948, 0.4331, 0.7249], ["O", 0.7482, 0.2443, 0.8825], ["Ga", 0.7388, 0.7419, 0.5272], ["O", 0.8649, 0.0271, 0.6152], ["O", 0.6121, 0.6293, 0.9861], ["O", 0.5161, 0.1441, 0.8688], ["O", 0.4976, 0.4108, 0.8715], ["O", 0.8758, 0.226, 0.7922], ["O", 0.4218, 0.7488, 0.9604], ["Ga", 0.0959, 0.5078, 0.8332], ["La", 0.8957, 0.5148, 0.5758], ["La", 0.7184, 0.0795, 0.7486], ["O", 0.207, 0.6553, 0.7091], ["O", 0.9716, 0.8638, 0.6747], ["O", 0.5069, 0.9806, 0.7421], ["La", 0.2335, 0.6242, 0.5869], ["O", 0.4538, 0.0082, 0.5552], ["La", 0.8704, 0.8361, 0.8099], ["O", 0.2255, 0.6925, 0.4718], ["O", 0.241, 0.2736, 0.489], ["O", 0.3334, 0.2176, 0.9186], ["O", 0.4775, 0.6918, 0.7734], ["La", 0.7873, 0.3784, 0.6801], ["O", 0.7187, 0.2132, 0.4672], ["O", 0.973, 0.7955, 0.9514], ["O", 0.8783, 0.3761, 0.4441], ["O", 0.8338, 0.6149, 0.5156], ["O", 0.5363, 0.3275, 0.9496], ["O", 0.3595, 0.6564, 0.8682], ["O", 0.7408, 0.4967, 0.6239], ["La", 0.4577, 0.8305, 0.5131], ["La", 0.392, 0.5132, 0.821], ["La", 0.1586, 0.3118, 0.9171], ["O", 0.3358, 0.2929, 0.582], ["La", 0.1511, 0.4621, 0.7038], ["O", 0.2802, 0.4906, 0.9482], ["Ga", 0.3132, 0.7123, 0.6718], ["O", 0.2415, 0.9369, 0.9494], ["O", 0.4903, 0.87, 0.6356], ["O", 0.2661, 0.1328, 0.8175], ["La", 0.7943, 0.6991, 0.9275], ["La", 0.6593, 0.9683, 0.6056], ["O", 0.1664, 0.877, 0.8775], ["O", 0.1485, 0.0537, 0.7145], ["La", 0.9557, 0.8455, 0.6036], ["O", 0.1167, 0.2899, 0.7674], ["Ga", 0.5364, 0.8148, 0.9293], ["La", 0.4742, 0.2709, 0.6391], ["La", 0.314, 0.9495, 0.6039], ["La", 0.7048, 0.029, 0.8831], ["La", 0.0493, 0.0886, 0.8149], ["Ga", 0.2454, 0.5284, 0.4781], ["O", 0.7255, 0.7213, 0.7765], ["O", 0.1232, 0.4928, 0.6346], ["O", 0.6054, 0.5903, 0.4502], ["O", 0.3944, 0.6102, 0.6398], ["O", 0.6253, 0.1262, 0.9732], ["La", 0.0091, 0.7224, 0.4948], ["O", 0.0426, 0.6833, 0.5629], ["La", 0.7844, 0.804, 0.6997], ["La", 0.9574, 0.0961, 0.673], ["O", 0.9502, 0.4474, 0.8179]]}, "definitions": "The barrier for holes is the channel's valence edge less the insulator's, and that for electrons is the insulator's conduction edge less the channel's. By our own rule, the glass's valence edge passes over one filled level for every 20 anions, which in oxides usually puts it 0.2 to 0.7 eV under the highest, and with nitrogen can put it further. Its conduction edge passes over up to as many empty levels that are spread over fewer than ten atoms.", "run_times": ["r²SCAN and HSE06 on the channel's crystal in our DFT code (8 atoms): 46 s on 16 vCPUs (Intel Xeon).", "melt, quench and vibrations of the glass with PET-MAD, 6 runs (100 atoms): 1,603 to 2,159 s each on 4 vCPUs (AMD EPYC).", "r²SCAN relaxation of the glass in our DFT code, 6 runs (100 atoms): 119 to 457 s each on 16 vCPUs (AMD EPYC, Intel Xeon).", "levels of the glass in our DFT code, once with HSE06 and twice with dielectric-dependent PBE0, 6 runs (100 atoms): 349 to 1,596 s each on 16 vCPUs (AMD EPYC, Intel Xeon).", "melt and quench of the insulator on the channel with PET-MAD, 10 runs (225 atoms): 536 to 1,262 s each on 16 vCPUs (AMD EPYC, Intel Xeon).", "r²SCAN relaxation of the stack in our DFT code, 10 runs (225 atoms): 290 to 1,063 s each on 16 vCPUs (AMD EPYC, Intel Xeon)."]}